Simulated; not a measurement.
{"formula": "Ca4In3Ge4", "space_group": "C2/m", "property": "plasma frequency and Fermi velocity", "method": {"name": "r²SCAN", "program": "The DFT code and BoltzTraP2 26.3.1", "known_error": "In our tests on 28 metals, its plasma frequencies missed the measured ones by 13% in the median and were mostly too high, most of all in the magnets Fe and FeSn, at 1.7 and 2.6 times the measured."}, "notes": ["BoltzTraP2 interpolated the bands from 1690 irreducible k-points. The sums over the Fermi surface are at 300 K, without spin–orbit coupling. The plasma frequency is Drude's, unscreened. All electrons are taken to have one mean free path λ, which isn't calculated. Correlations that make electrons heavier are left out."], "values": {"plasma_frequency_eV": 2.76, "rms_fermi_velocity_1e5_m_per_s": 5.33, "resistivity_times_mean_free_path_1e-16_ohm_m2": 36.4, "lowest_plasma_frequency_eV": 2.37, "highest_plasma_frequency_eV": 3.13, "resistivity_times_mean_free_path_along_best_axis_1e-16_ohm_m2": 27.9, "resistivity_times_mean_free_path_along_worst_axis_1e-16_ohm_m2": 50.7}, "structure": {"cell": {"a": 16.982, "b": 4.452, "c": 7.438, "beta": 107.29}, "sites": [["Ca", "4i", 0.3527, 0, 0.0809], ["Ca", "4i", 0.4262, 0, 0.6373], ["In", "2a", 0, 0, 0], ["In", "4i", 0.2126, 0, 0.6229], ["Ge", "4i", 0.0549, 0, 0.6584], ["Ge", "4i", 0.189, 0, 0.2245]], "relaxed_in": "r²SCAN", "starting_structure": "a calculated one, made by putting other elements into a structure from the Materials Project or the Crystallography Open Database and relaxing it with the learned potential PET-OMat"}, "ground_state": {"method": "r²SCAN", "program": "dft", "energy_above_hull_meV_per_atom": 24, "magnetic_order": "none"}, "notes_on_the_results": {"notes": ["The plasma frequency is 3.13 eV along b, 2.73 at 16° from the normal to the ab plane and 2.37 at 16° from a, with a root mean square of 2.76. On their own k-mesh, these sums have 0.25 states per eV and atom at the Fermi level.", "The resistivity times λ is 27.9 × 10⁻¹⁶ Ω m² along b, 37.2 at 14° from the normal to the ab plane and 50.7 at 14° from a, with a harmonic mean of 36.4."]}, "run_times": {"this_property": ["r²SCAN single point with band energies, 7 runs (11 atoms, 200 k-points): from 16 s (bands at 95 k-points) to 70 s (bands at 657 k-points) on 16 vCPUs, summing to 3.9 min.", "BoltzTraP2, band interpolation and Boltzmann transport, 4 runs (11 atoms): from 3 s (4 bands, 95 irreducible k-points) to 13 s (5 bands, 1,690 irreducible k-points) on 4 vCPUs (AMD EPYC), summing to 25 s.", "Together these used 64 vCPU-minutes."]}}